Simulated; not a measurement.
{"formula": "ZnV2S4", "space_group": "Ima2", "property": "relaxed structure and formation energy", "method": {"name": "r²SCAN", "program": "dft", "known_error": "On compounds other than oxides and halides in our tests, it missed measured formation enthalpies by 0.06 eV per atom and volumes by 1.6% on average. Its competing phases and elements may have used any of our builds. Put on one zero, their energies agreed within 0.13 meV per atom in nine of ten, but about one magnetic run in fifty ended in another state."}, "notes": ["A learned potential took the relaxation's first steps, and DFT finished it. No distortion of lower symmetry was looked for, except any that an order of spins or orbitals brings, so the crystal may be unstable against one.", "The hull is built from a list of measured and predicted phases of these elements, in the same method. Most of those were relaxed by a learned potential and then loosely by DFT, which in a few left the potential's cell as it was.", "In our tests the cohesive energies of 22 transition metals missed by 0.4 eV per atom on average, and a compound carries its elements' errors in proportion.", "A label such as V1 counts that element's sites, in the structure's order.", "The formation energy is relative to hcp Zn, bcc V and orthorhombic S₈.", "r²SCAN can choose the wrong magnetic order, or give one to a crystal that really has none."], "caution": "Some of these results are doubtful; see the notes after them.", "structure": {"cell": {"a": 7.16, "b": 9.755, "c": 7.188}, "sites": [["Zn", "4b", 0.25, 0.1254, 0], ["V", "4a", 0, 0, 0.4874], ["V", "4b", 0.25, 0.7281, 0.204], ["S", "4b", 0.25, 0.0124, 0.7106], ["S", "4b", 0.25, 0.5171, 0.7517], ["S", "8c", 0.0207, 0.747, 0.9612]], "relaxed_in": "r²SCAN", "before_relaxation": {"source": "a calculated one from the Alexandria database", "space_group": "Ima2", "cell": {"a": 7.164, "b": 9.777, "c": 7.212}, "sites": [["Zn", "4b", 0.25, 0.1256, 0], ["V", "4a", 0, 0, 0.4851], ["V", "4b", 0.25, 0.7255, 0.2008], ["S", "4b", 0.25, 0.0139, 0.7079], ["S", "4b", 0.25, 0.519, 0.7519], ["S", "8c", 0.0226, 0.7465, 0.9579]]}}, "values": {"formation_energy_eV_per_atom": -1.144, "energy_above_hull_meV_per_atom": 19, "cohesive_energy_eV_per_atom": 4.38, "band_gap_eV": 0.44, "gap_is_direct": false, "least_direct_gap_eV": 0.53, "density_g_per_cm3": 3.91, "volume_Å3_per_atom": 17.93, "magnetic_order": "ferromagnetic", "kind_of_order_is_decided_in_this_method": true, "net_moment_μB_per_formula_unit": 4.0, "dimensions_of_bonding": 3, "is_polar": true, "nearest_neighbours_Å": {"Zn–S": 2.28, "V–S": 2.35}, "neighbours": {"Zn": "4 S (1 at 2.28, 2 at 2.32 and 1 at 2.35 Å) [ZnS₄ tetrahedron, angles 98 to 115°]", "V1": "6 S (2 at 2.41, 2 at 2.42 and 2 at 2.47 Å) [VS₆ octahedron, angles 81 to 96°]", "V2": "6 S at 2.35 to 2.51 Å [VS₆ octahedron, angles 79 to 95°]", "S1": "3 V (1 at 2.35 and 2 at 2.41 Å) and 1 Zn at 2.35 Å", "S2": "1 Zn at 2.28 Å and 3 V (2 at 2.47 and 1 at 2.51 Å)", "S3": "1 Zn at 2.32 Å and 3 V (1 at 2.40, 1 at 2.42 and 1 at 2.48 Å)"}, "shortest_distances_of_other_pairs_Å": {"V–V": 3.25}, "lowest_mixture_of_other_formulas": [{"formula": "V5S8", "space_group": "C2/m", "share_of_atoms": 0.464, "formation_energy_eV_per_atom": -1.2, "structure_is_from": "the Materials Project"}, {"formula": "ZnS", "space_group": "F-43m", "share_of_atoms": 0.286, "formation_energy_eV_per_atom": -0.982, "structure_is_from": "the Materials Project"}, {"formula": "V3S4", "space_group": "C2/m", "share_of_atoms": 0.25, "formation_energy_eV_per_atom": -1.304, "structure_is_from": "the Materials Project"}], "energy_above_that_mixture_meV_per_atom": 19}, "notes_on_the_results": {"notes": ["Through its 4 S, Zn shares corners with 12 V. Through its 6 S, each V shares edges with 6 V, and corners with 6 Zn.", "Another structure of this formula, one from the Materials Project in space group Fd-3m, lies 5 meV per atom above the crystal, which counts as a tie, and has nearly the same volume.", "The band gap runs from the top of the valence bands at a point near k = (0.45, 0, 0.47) in the majority spin to the bottom of the conduction bands at Γ in the other. The least direct gap within one spin lies at a point near k = (0.01, 0.35, 0). Here k is in the reciprocal axes of the conventional cell.", "Without a U, the gap in r²SCAN of a compound with moments on an open d shell can be several times too narrow."]}, "run_times": {"relaxation_and_ground_state": ["The learned potential PET-OMat, first guess at the structure, which DFT may not use (14 atoms): 7 s on 4 vCPUs (AMD EPYC).", "r²SCAN single point, 6 runs (14 atoms): from 10 s (4×4×4 k-mesh, light settings) to 30 s (4×4×4 k-mesh, spin-polarised, light settings) on 4 vCPUs (AMD EPYC), summing to 1.9 min.", "r²SCAN single point, 11 runs (spin-polarised): from 10 s (28 atoms, 36 k-points, light settings) to 31 s (28 atoms, 96 k-points) on 16 vCPUs (AMD EPYC), summing to 2.9 min.", "r²SCAN relaxation, 2 runs (spin-polarised, 6 steps): 15 s (14 atoms, 4×4×4 k-mesh) and 48 s (28 atoms, 32 k-points) on 16 vCPUs (AMD EPYC).", "r²SCAN single point with band energies, 3 runs (14 atoms, 192 k-points, spin-polarised): from 19 s (bands at 46 k-points) to 44 s (bands at 97 k-points) on 16 vCPUs (AMD EPYC), summing to 91 s.", "Together these used 96 vCPU-minutes."]}}